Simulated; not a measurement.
{"formula": "MgCdCr4O8", "space_group": "F-43m", "property": "effective masses", "method": {"name": "r²SCAN+U without spin–orbit coupling or phonons, as the bare bands' conductivity masses, averaged over each edge's carriers at 300 K", "program": "The DFT code and BoltzTraP2 26.3.1"}, "notes": ["The distance to the next band is the least at one k-point, among the states within 0.1 eV of the edge.", "The masses are averaged over magnetic domains.", "The moments are held in their order, which a real crystal may have lost at 300 K. Another order, even of nearly the same energy, can halve or double a heavy mass.", "These masses can depend strongly on the U, and with the same U two codes differed by a quarter in one of our tests. Real carriers in such a crystal may hop as small polarons, which are left out.", "The remaining notes are on the crystal's structure and ground state.", "In our tests on oxides, the gap in r²SCAN with a U missed measured ones by 0.5 eV on average, and was about as often too wide as too narrow.", "r²SCAN+U can choose the wrong magnetic order, or give one to a crystal that really has none."], "caution": "Some of these results are doubtful; see the notes after them.", "structure": {"cell": {"a": 8.493}, "sites": [["Mg", "4a", 0, 0, 0], ["Cd", "4c", 0.25, 0.25, 0.25], ["Cr", "16e", 0.6257, 0.6257, 0.6257], ["O", "16e", 0.3935, 0.3935, 0.3935], ["O", "16e", 0.8637, 0.8637, 0.8637]], "relaxed_in": "r²SCAN+U (U = 1 eV on Cr)", "starting_structure": "a calculated one, made by putting other elements into a structure from the Materials Project or the Crystallography Open Database and relaxing it with the learned potential PET-OMat"}, "values": {"electron_mass_mₑ": 1.1, "electron_density_of_states_mass_mₑ": 2.1, "effective_density_of_conduction_states_at_300_K_per_cm3": 7.4e+19, "distance_to_the_next_conduction_band_of_its_spin_eV": 0.0, "hole_mass_mₑ": 3.2, "hole_density_of_states_mass_mₑ": 4.4, "effective_density_of_valence_states_at_300_K_per_cm3": 2.4e+20, "distance_to_the_next_valence_band_of_its_spin_eV": 0.01}, "ground_state": {"method": "r²SCAN+U", "program": "dft", "energy_above_hull_meV_per_atom": 12, "magnetic_order": "antiferromagnetic"}, "notes_on_the_results": {"notes": ["Two bands of one spin meet at the conduction bottom, to within 5 meV.", "The magnetic cell is twice as large as the crystal's primitive cell. That folds the bands, so the next band can be the same one, brought from another wavevector.", "The remaining notes are on the crystal's structure and ground state.", "In its magnetic order, a distortion strains the crystal by up to 0.4% and shifts atoms by up to 0.01 Å, which is averaged out in the structure that is given."], "on_the_method": {"known_error": "We have no test on magnets or on bands as narrow as its holes', whose masses depend strongly on the functional and the U, and whose real carriers often hop as small polarons."}}, "run_times": {"this_property": ["r²SCAN+U single point with band energies, 5 runs (28 atoms, 108 k-points, spin-polarised): from 49 s (bands at 30 k-points) to 5.3 min (bands at 320 k-points) on 16 vCPUs, summing to 12 min.", "BoltzTraP2, band interpolation and Boltzmann transport (28 atoms, 16 bands, 283 irreducible k-points): 5 s on 4 vCPUs (AMD EPYC).", "Together these used 3.2 vCPU-hours."]}}